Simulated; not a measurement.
{"formula": "NaFeF3", "space_group": "Cmcm", "property": "band gap", "method": {"name": "HSE06, without phonons or spin–orbit coupling", "program": "dft", "known_error": "In our tests on 44 magnetic insulators of 3d metals, HSE06 missed the measured gap, mostly an edge of absorption, by 0.7 eV on average, and was usually too wide."}, "notes": ["Excitations within a partly filled d shell can absorb light far below this gap.", "Coordinates of k are in the reciprocal axes of the conventional cell.", "The remaining notes are on the crystal's structure and ground state.", "The measured crystal that matches it was made under high pressure, and may be only metastable at normal pressure.", "r²SCAN+U can choose the wrong magnetic order, or give one to a crystal that really has none."], "values": {"band_gap_eV": 3.77, "gap_type": "indirect", "valence_top_at": "zone-boundary point k = (0.5, 0.5, 0)", "conduction_bottom_at": "Γ", "least_direct_gap_eV": 4.08, "least_direct_gap_at": "Γ", "sizes_of_the_largest_moments_within_atomic_spheres_μB": {"Fe": 3.48}}, "measured": ["Measured on NaFeF3 (Pnma): ordered moment 4.242 μB (for Fe, powder neutron diffraction).", "Measured on NaFeF3 (Pnma): ordered moment 4.246 μB (for Fe, 2 K, neutron powder diffraction)."], "structure": {"cell": {"a": 3.123, "b": 10.176, "c": 7.372}, "sites": [["Na", "4c", 0, 0.25, 0.25], ["Fe", "4a", 0, 0, 0], ["F", "4c", 0, 0.9159, 0.25], ["F", "8f", 0, 0.3684, 0.5588]], "relaxed_in": "r²SCAN+U (U = 2.5 eV on Fe)", "starting_structure": "a measured one from the Crystallography Open Database"}, "ground_state": {"method": "r²SCAN+U", "program": "dft", "energy_above_hull_meV_per_atom": 5, "band_gap_eV": 3.15, "magnetic_order": "antiferromagnetic"}, "run_times": {"this_property": ["HSE06 single point with band energies (10 atoms, 48 k-points, bands at 1 k-point, spin-polarised): 30 s on 16 vCPUs (AMD EPYC)."]}}